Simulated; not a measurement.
{"step": "TiF4* + AlCl2* → AlCl2F* + TiF3*", "face": "Al₃Ti(110)", "about": "Part of a network of reactions for the thermal atomic layer deposition of Al3Ti on itself. The slab was cut from the crystal at rev-vdW-DF2's lattice (a = 3.833, c = 8.610 Å), and is 8.1 Å thick, with its lowest 57% of atoms held and Al outermost. In rev-vdW-DF2 it had the lowest surface energy of 23 endings of 9 low-index faces that aren't polar, each in its smallest cell, at chemical potentials midway between those of the film's equilibria with its two neighbouring solids. In rev-vdW-DF2's tests of this slab with Cl, CO and an adatom, a finer k-mesh than the energies' moved an energy of adsorption by up to 0.03 eV (1.9%), a wider cell (where the site was the same) by 0.007 eV (0.5%), and more held layers by 0.07 eV (4.5%), where the percentages are of those energies' mean size.", "method": "Plane-wave PAW DFT in our DFT code. rev-vdW-DF2 made the structures and vibrations, from starts that learned potentials proposed, and r²SCAN+rVV10, optB88-vdW and RPBE are single points on those structures. optB88-vdW is close kin to rev-vdW-DF2, so their agreement shows little, and RPBE has no dispersion, so it binds large fragments too weakly. A star marks what is adsorbed. Each fragment is alone in its cell on a clean face, where a film that grows is crowded and rough. Energies are electronic, with no zero-point energy unless they say so. The slab is Al66Ti18, with its lowest 48 atoms held, in a cell of 1.40 nm² by 25 Å, with a dipole correction. Its k-mesh is 2×2 shifted for structures and 3×3 shifted for energies, which are extrapolated from a Gaussian smearing of 0.2 eV. Each energy had a search for lower electronic states. rev-vdW-DF2's also tested for a magnet, and the other methods have spin only where it found one. Wavenumbers are with the slab held still, so by the reduced mass the stretch of a bond to one of its atoms is too low, by up to about half where that atom is much the lighter. Reactants and products are each at their lowest found, and apart, from runs that aren't among those timed here. For a metal complex that any cycle doses, a whole silane, H2, O2, O3 and N2O, that is only among the forms in which it lands from the gas. Atoms count as bonded within 1.22 times the sum of their covalent radii plus 0.1 Å, and hollows of different stacking aren't told apart.", "search": "The learned potential PET-MAD began 18 scans and 40 guesses with the bonds half made, and refined the lowest, which it also tried at 24 other places. Another learned potential climbed from 32 copies of the lowest tops. DFT tried 2 of the lowest paths, and a lower one may exist. Moves between sites and conformers are taken to be faster than the step. One calculator jumped between all these structures, which is the likely cause of any warning on its trajectory's energy.", "known_errors": ["Against 15 barriers of small molecules on Ru, Rh, Ir and NiAl, derived from measurements (three are those of functionals that match molecular beams, one of them RPBE), the mean absolute error was 0.41 eV (46% of the mean size) in rev-vdW-DF2, 0.50 (55%) in r²SCAN+rVV10, 0.35 (39%) in optB88-vdW and 0.16 (18%) in RPBE. On average rev-vdW-DF2 put the 7 from the gas 0.56 eV (77%) too low, the 5 splittings on the surface 0.29 eV (31%) too low and the 3 recombinations 0.28 eV (22%) too high. In rev-vdW-DF2, 29 differences between them of over 0.2 eV (0.87 on average) were 58% off, and 86% had the right sign. So rev-vdW-DF2 missed our pass mark (0.2 eV and 25%, with differences under 50% off and 85% right in sign). RPBE met it. Trends between faces are barely tested. No measured case had a halogen, a precursor or a large ligand, or was on Mo or a silicide.", "In all 26 whole reactions that were checked against tabulated enthalpies (of metal halides, carbonyls and RuO₄), all four methods put the way from the gaseous precursor to the film too far uphill, by a mean 1.6 to 1.9 eV a molecule (47% to 57% of the mean size). Their spread doesn't show this error, and how it's shared among the steps is unknown.", "A random 162 steps were searched again on PET-MAD alone, about three times as hard and from another seed. In rev-vdW-DF2 its top was over 0.1 eV lower (about 14% of a typical barrier) in 24, and that much higher in 11. Only 10 of the lower ones were converged saddles that lead to the products, and those were at most 0.5 eV lower.", "As a test of the program alone, VASP made r²SCAN+rVV10 single points on the same structures for 1099 steps of smaller fragments without spin. Its barriers differed from our DFT code's by a mean 0.004 eV (0.6% of their mean size), and by at most 0.03."], "outcome": "The top is a saddle that was converged on DFT's forces, with a negative curvature along its mode. DFT relaxations from its two sides gave the structures before and after it. Those could stop at 0.05 eV/Å, so either may be a shelf and no true minimum.", "top_above_the_reactants_eV": {"rev-vdW-DF2": 0.59, "r²SCAN+rVV10": 0.62, "optB88-vdW": 0.58, "RPBE": 0.62, "range": "0.04 eV, 7% of their mean size (0.04 eV without RPBE)"}, "reaction_energy_eV": {"rev-vdW-DF2": 0.41, "r²SCAN+rVV10": 0.3, "optB88-vdW": 0.39, "RPBE": 0.35, "range": "0.11 eV, 30% of their mean size (0.11 eV without RPBE)", "signs": "agree"}, "rates": {"about": "By transition-state theory, at kT/h over the highest in free energy of the top and the two sides, with no tunnelling, diffusion or count of equivalent paths. Where two fragments meet, a constant is per site, and is to be multiplied by both coverages. The adsorbate's atoms vibrate harmonically on a rigid slab, with imaginary modes and those under 50 cm⁻¹ raised to that, which understates the entropy of what is loosely bound.", "°C": [200, 300, 400], "forward": {"rev-vdW-DF2_zero_point_change_to_the_top_eV": -0.02, "rev-vdW-DF2_prefactor_over_the_top_at_300_°C_per_s": "4.5e+12", "log10_rate_constant_per_s": {"rev-vdW-DF2": [6.5, 7.6, 8.4], "r²SCAN+rVV10": [6.3, 7.4, 8.2], "optB88-vdW": [6.7, 7.7, 8.5], "RPBE": [6.3, 7.4, 8.2], "range": [0.4, 0.3, 0.3], "range_without_RPBE": [0.4, 0.3, 0.3]}}, "backward": {"rev-vdW-DF2_zero_point_change_to_the_top_eV": -0.01, "rev-vdW-DF2_prefactor_over_the_top_at_300_°C_per_s": "4.3e+12", "log10_rate_constant_per_s": {"rev-vdW-DF2": [10.8, 11.1, 11.4], "r²SCAN+rVV10": [9.4, 9.9, 10.4], "optB88-vdW": [10.7, 11.1, 11.3], "RPBE": [10.0, 10.4, 10.8], "range": [1.4, 1.2, 1.0], "range_without_RPBE": [1.4, 1.2, 1.0]}}}, "in_rev-vdW-DF2": {"apart": {"TiF4*": "Ti to 4 Al and 1 Ti; F to 1 Al (×4)", "AlCl2*": "Al to 4 Al and 1 Ti; Cl to 1 Al", "AlCl2F*": "Al to 4 Al and 1 Ti; Cl to 1 Al; F to 1 Al", "TiF3*": "Ti to 4 Al and 1 Ti; F to 1 Al (×3)"}, "along_the_path": {"before": {"eV_against_the_top_on_the_structures_mesh": -0.55, "parting_Ti1–F3_Å": 2.0, "forming_F3–Al6_Å": 3.27, "bonded": "Ti to 4 Al and 1 Ti; F to 1 Al (×4); Al to 4 Al and 1 Ti; Cl to 1 Al"}, "top": {"eV_against_the_top_on_the_structures_mesh": 0.0, "parting_Ti1–F3_Å": 2.7, "forming_F3–Al6_Å": 2.08, "bonded": "Ti to 4 Al and 1 Ti; F to 1 Al (×4); Al to 3 Al and 1 Ti; Cl to 1 Al"}, "after": {"eV_against_the_top_on_the_structures_mesh": -0.06, "parting_Ti1–F3_Å": 3.28, "forming_F3–Al6_Å": 1.87, "bonded": "Ti to 4 Al and 1 Ti; F to 1 Al (×4); Al to 4 Al and 1 Ti; Cl to 1 Al (×2)"}}, "at_the_top": {"bonds_to_the_slab_Å": {"Ti1–Ti(s)": [2.62], "Ti1–Al(s)": [2.86, 2.86, 2.88, 2.93], "F2–Al(s)": [1.92], "F3–Al(s)": [1.86], "F4–Al(s)": [1.88], "F5–Al(s)": [1.88], "Al6–Al(s)": [2.69, 2.85, 3.03], "Al6–Ti(s)": [2.7], "Cl8–Al(s)": [2.53]}, "own_bonds_Å": {"Ti1–F2": 1.97, "Ti1–F4": 1.98, "Ti1–F5": 1.97, "F3–Al6": 2.08, "Al6–Cl7": 2.18, "Al6–Cl8": 2.27}, "bader_charge_e": -2.61, "bader_charges_e": {"Ti1": 1.23, "F2": -0.84, "F3": -0.95, "F4": -0.84, "F5": -0.84, "Al6": 1.29, "Cl7": -0.82, "Cl8": -0.84}, "work_function_eV": {"clean": 4.3, "with_it": 4.71}, "d_band_centre_of_the_bonded_atoms_when_clean_eV": 1.23, "largest_move_of_a_slab_atom_Å": 0.13, "wavenumbers_cm-1": "124i 41 64 78 111 115 127 131 140 165 167 191 196 202 240 267 295 318 353 391 429 441 460 491", "structure_Å": "Ti1 0.00 0.00 1.36; F2 -1.40 -1.29 1.83; F3 -1.39 2.29 1.73; F4 1.19 1.50 1.83; F5 1.27 -1.44 1.81; Al6 -2.52 4.00 1.42; Cl7 -1.54 5.35 2.82; Cl8 -4.20 2.88 2.46; Ti(s) -0.05 0.00 -1.26; Al(s) -1.48 -2.12 0.10; Al(s) 1.38 2.15 0.07; Al(s) 1.36 -2.16 0.08; Al(s) -1.40 2.11 -0.13; Ti(s) -2.76 4.28 -1.26; Al(s) -1.39 6.44 0.03; Al(s) -4.19 2.15 0.04"}}, "doubts": ["Some of these results are doubtful; see the notes after them."], "notes_on_the_results": {"doubts": ["TiF3* has a moment in r²SCAN+rVV10 that differs from rev-vdW-DF2's by over 2 μB, so that energy may include the slab's own magnetism."]}, "run_times": ["a search for a fragment's poses with the learned potential PET-MAD (89 atoms): 712 s on 16 vCPUs (Intel Xeon).", "a search for a step's saddles with the learned potential PET-MAD (92 atoms): 847 s on 16 vCPUs (AMD EPYC).", "rev-vdW-DF2 search for a saddle and its ends in our DFT code, with the learned potential PET-MAD choosing the steps, 2 runs (92 atoms): 344 to 391 s each on 16 vCPUs (AMD EPYC, Intel Xeon).", "rev-vdW-DF2 relaxation of a slab in our DFT code (84 atoms): 22 s on 16 vCPUs (AMD EPYC).", "rev-vdW-DF2 single point on a slab in our DFT code, with a search for lower electronic states, 3 runs (84 to 92 atoms): 16 to 228 s each on 16 vCPUs (AMD EPYC).", "r²SCAN+rVV10 single point on a slab in our DFT code, with a search for lower electronic states, 2 runs (84 to 92 atoms): 87 to 135 s each on 16 vCPUs (AMD EPYC).", "optB88-vdW single point on a slab in our DFT code, with a search for lower electronic states, 2 runs (84 to 92 atoms): 23 to 61 s each on 16 vCPUs (AMD EPYC, Intel Xeon).", "RPBE single point on a slab in our DFT code, with a search for lower electronic states, 2 runs (84 to 92 atoms): 21 to 100 s each on 16 vCPUs (AMD EPYC, Intel Xeon).", "searches for saddles and their ends with a learned potential, and not DFT (92 atoms): 24 s on one shared H100.", "rev-vdW-DF2 force constants of an adsorbate by finite differences in our DFT code, 2 runs (92 atoms): 371 to 511 s each on 16 vCPUs (Intel Xeon)."]}